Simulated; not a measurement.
{"formula": "CmSCl", "space_group": "P2_1/c", "property": "band gap and magnetic moments under pressure", "method": {"name": "r²SCAN+rVV10, from cells of slightly less and more volume with the shape and atoms relaxed, at 0 K", "program": "dft", "known_error": "In our tests of r²SCAN on nine mostly stiff crystals without moments, the gap's dE/d ln V was on average 1.0 eV from the measured one and its dE/dP 7 meV per GPa, though a soft crystal's error per GPa can be many times that, and those tests say nothing of a magnet's slopes."}, "notes": ["The slopes leave out spin–orbit coupling, which can change them.", "The remaining notes are on the crystal's structure and ground state.", "Nearly all the compounds of Cm from which the hull is built are copies of like elements' compounds, so a missing competing phase is likelier than usual.", "The gap in r²SCAN+rVV10 is typically 20 to 30% too narrow, by our tests.", "With spin–orbit coupling a gap in r²SCAN+rVV10 is usually too narrow, so it needn't be nearer the real one than the gap without.", "r²SCAN+rVV10 can choose the wrong magnetic order, or give one to a crystal that really has none."], "structure": {"cell": {"a": 6.728, "b": 6.82, "c": 6.863, "beta": 100.38}, "sites": [["Cm", "4e", 0.1899, 0.0432, 0.292], ["S", "4e", 0.063, 0.742, 0.511], ["Cl", "4e", 0.4307, 0.1494, 0.6771]], "relaxed_in": "r²SCAN+rVV10", "starting_structure": "a guess, made by putting other elements into another crystal's structure, with its cell estimated from like compounds, by learned potentials and a fit to DFT's volumes"}, "values": {"gap_slope_with_pressure_meV_per_GPa": null, "gap_slope_with_log_volume_eV": null, "least_direct_gap_slope_with_log_volume_eV": null, "log_moment_slope_with_log_volume": null, "hydrostatic_bulk_modulus_GPa": null}, "ground_state": {"method": "r²SCAN+rVV10", "program": "dft", "energy_above_hull_meV_per_atom": 7, "band_gap_eV": 2.78, "band_gap_with_spin_orbit_eV": 2.64, "magnetic_order": "antiferromagnetic"}, "notes_on_the_results": {"notes": ["Under pressure the structure rearranges, with atoms moving by up to 0.13 Å, so the numbers that follow may be far off, and don't count as results. With 2% less and more volume (steps of 0.02 in ln V), and the shape and atoms relaxed, in the same magnetic order, the pressure changes by +0.89 and −0.90 GPa, which is a bulk modulus of 44.8 GPa. Each 1% of volume changes a by 0.59%, b by 0.03% and c by 0.46%, and the angles too. The r²SCAN+rVV10 gap changes by −38 meV when squeezed and by +39 meV when stretched, so dE/d ln V is 1.92 eV and dE/dP is −42.8 meV per GPa. The gap stays direct, so the least direct gap has nearly the same slope. The integral of the spin density's size, which is 2.35 μB per atom, changes by −0.06% when squeezed and by +0.06% when stretched, so d ln m/d ln V is 0.03."]}, "run_times": {"this_property": ["r²SCAN+rVV10 relaxation in a fixed cell, 7 runs (12 atoms, 126 k-points, spin-polarised): from 3.3 min (5 steps) to 8.8 min (7 steps) on 16 vCPUs (Intel Xeon), summing to 40 min.", "r²SCAN+rVV10 single point with band energies, 3 runs (12 atoms, 126 k-points, bands at 61 k-points, spin-polarised): 1.9 to 2.6 min each on 16 vCPUs (Intel Xeon), summing to 6.5 min.", "Together these used 12 vCPU-hours."]}}